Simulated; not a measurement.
{"formula": "C12H6N2S3", "space_group": "P-1", "property": "spin–orbit splittings at the band edges", "method": {"name": "r²SCAN with spin–orbit coupling", "program": "dft", "known_error": "In our tests on 11 semiconductors with no atom heavier than tellurium, r²SCAN's split-off energies were typically 5% under the measured ones (in Carrier and Wei, arXiv:cond-mat/0403409), while its gaps are usually too narrow, and its spin splittings have had only one test against measurement (Sakano et al., arXiv:1205.3005)."}, "notes": ["The bands, and so the gap, were made self-consistent with spin–orbit coupling, with no atom moved.", "The crystal has an inversion, which with time reversal keeps every level twofold, so no band's spins are split.", "Coordinates of k are in the reciprocal axes of the conventional cell."], "caution": "The crystal's structure or ground state is in some doubt; see the notes after the results.", "structure": {"cell": {"a": 6.693, "b": 9.259, "c": 9.449, "alpha": 102.51, "beta": 97.79, "gamma": 101.04}, "sites": [["C", "2i", 0.0339, 0.1166, 0.2765], ["C", "2i", 0.0448, 0.2389, 0.4], ["C", "2i", 0.1023, 0.7942, 0.5169], ["C", "2i", 0.1202, 0.0079, 0.7324], ["C", "2i", 0.2126, 0.3165, 0.136], ["C", "2i", 0.2366, 0.4403, 0.2631], ["C", "2i", 0.2538, 0.485, 0.9921], ["C", "2i", 0.2596, 0.5143, 0.8524], ["C", "2i", 0.2874, 0.6082, 0.1189], ["C", "2i", 0.298, 0.6616, 0.8395], ["C", "2i", 0.3267, 0.7582, 0.1029], ["C", "2i", 0.331, 0.7837, 0.9652], ["H", "2i", 0.1368, 0.7223, 0.421], ["H", "2i", 0.1623, 0.1153, 0.815], ["H", "2i", 0.2341, 0.4182, 0.7575], ["H", "2i", 0.3036, 0.6848, 0.7323], ["H", "2i", 0.3502, 0.851, 0.2003], ["H", "2i", 0.3572, 0.8986, 0.9515], ["N", "2i", 0.2178, 0.3393, 0.0047], ["N", "2i", 0.2759, 0.5815, 0.2538], ["S", "2i", 0.1993, 0.1281, 0.149], ["S", "2i", 0.2289, 0.4119, 0.4413], ["S", "2i", 0.2483, 0.9753, 0.588]], "relaxed_in": "r²SCAN+rVV10", "starting_structure": "a measured one from the Crystallography Open Database"}, "values": {"r²SCAN_gap_without_the_coupling_eV": 1.99, "r²SCAN_gap_with_the_coupling_eV": 1.99, "valence_top_at": "near k = (0.08, 0.25, −0.33)", "conduction_bottom_at": "zone-boundary point k = (0, 0.5, −0.5)", "valence_spin_splitting_meV": 0, "valence_spin_splitting_coefficient_α_eV_Å": 0, "conduction_spin_splitting_meV": 0, "conduction_spin_splitting_coefficient_α_eV_Å": 0}, "ground_state": {"method": "r²SCAN+rVV10", "program": "dft", "energy_above_hull_meV_per_atom": 272, "magnetic_order": "none"}, "notes_on_the_results": {"notes": ["Without the coupling, neither edge is a threefold level that lies clear of the other bands, so no split-off energy is given.", "The remaining notes are on the crystal's structure and ground state.", "In our tests on crystals of molecules, so narrow a gap in r²SCAN+rVV10 was typically 25 to 40% narrower than HSE06's, which may itself be too narrow."]}, "run_times": {"this_property": ["r²SCAN single point, 2 runs (46 atoms): 9 s (24 k-points) and 16 s (80 k-points) on 16 vCPUs (AMD EPYC).", "r²SCAN single point with band energies, 4 runs (46 atoms, 24 k-points): from 10 s (bands at 45 k-points) to 23 s (bands at 15 k-points) on 16 vCPUs, summing to 59 s.", "r²SCAN+SOC single point with band energies (46 atoms, 24 k-points, with a search for the band edges over many further k-points): 65 s on 16 vCPUs (Intel Xeon).", "Together these used 40 vCPU-minutes."]}}